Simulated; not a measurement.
{"formula": "Ba3SiO3(PO4)(OH)", "space_group": "C2", "property": "electric field gradients and quadrupole couplings", "method": {"name": "r²SCAN", "program": "dft", "known_error": "In our tests on 74 crystals, 83 quadrupole couplings of various elements lay typically 10% from the measured ones, and within 25% four times in five, though small ones can be far off."}, "notes": ["The gradients are for atoms at rest. Vzz is the tensor's principal value of largest size. A coupling is the size of eQVzz/h, for the isotope's tabulated quadrupole moment Q (Stone, IAEA, INDC(NDS)-0833, 2021). A site's number counts its element's sites in the structure's order.", "Our tests had no ²H. Where water or a CH₃, NH₃ or NH₄ group turns, a measured coupling is an average, and can be far smaller.", "The remaining notes are on the crystal's structure and ground state.", "The gap in r²SCAN is typically 20 to 30% too narrow, by our tests."], "caution": "Some of these results are doubtful; see the notes after them.", "structure": {"cell": {"a": 14.517, "b": 5.706, "c": 9.822, "beta": 102.88}, "sites": [["Ba", "2a", 0, 0, 0], ["Ba", "2b", 0, 0.4902, 0.5], ["Ba", "4c", 0.1898, 0.502, 0.8965], ["Ba", "4c", 0.1954, 0.9849, 0.4019], ["H", "4c", 0.0039, 0.1877, 0.2702], ["Si", "4c", 0.1234, 0.0029, 0.7106], ["P", "4c", 0.1115, 0.4811, 0.2072], ["O", "4c", 0.0021, 0.0384, 0.681], ["O", "4c", 0.0023, 0.4497, 0.1803], ["O", "4c", 0.137, 0.707, 0.1384], ["O", "4c", 0.1427, 0.7657, 0.6328], ["O", "4c", 0.1498, 0.491, 0.3671], ["O", "4c", 0.1514, 0.2629, 0.1468], ["O", "4c", 0.1561, 0.9929, 0.8793], ["O", "4c", 0.1583, 0.236, 0.6432]], "relaxed_in": "r²SCAN", "starting_structure": "a calculated one from the Open Quantum Materials Database"}, "values": {"sites": {"Ba1": {"Vzz_1e21_V_per_m2": -17.5, "asymmetry": 0.05, "isotope": "137Ba", "quadrupole_coupling_size_MHz": 99.8, "highest_NQR_line_MHz": 49.9}, "Ba2": {"Vzz_1e21_V_per_m2": -20.5, "asymmetry": 0.05, "isotope": "137Ba", "quadrupole_coupling_size_MHz": 117, "highest_NQR_line_MHz": 58.4}, "Ba3": {"Vzz_1e21_V_per_m2": -5.61, "asymmetry": 0.82, "isotope": "137Ba", "quadrupole_coupling_size_MHz": 32.0, "highest_NQR_line_MHz": 17.7}, "Ba4": {"Vzz_1e21_V_per_m2": -5.99, "asymmetry": 0.28, "isotope": "137Ba", "quadrupole_coupling_size_MHz": 34.2, "highest_NQR_line_MHz": 17.3}, "H": {"Vzz_1e21_V_per_m2": 2.99, "asymmetry": 0.06, "isotope": "2H", "quadrupole_coupling_size_MHz": 0.207, "highest_NQR_line_MHz": 0.158}, "Si": {"Vzz_1e21_V_per_m2": 4.69, "asymmetry": 0.06}, "P": {"Vzz_1e21_V_per_m2": -0.7, "asymmetry": 1.0}, "O1": {"Vzz_1e21_V_per_m2": 10.3, "asymmetry": 0.7, "Vzz_axis": "at 14° to the line to its nearest atom, an H", "isotope": "17O", "quadrupole_coupling_size_MHz": 6.38, "highest_NQR_line_MHz": 1.78}, "O2": {"Vzz_1e21_V_per_m2": 7.54, "asymmetry": 0.25, "Vzz_axis": "towards a neighbouring P", "isotope": "17O", "quadrupole_coupling_size_MHz": 4.67, "highest_NQR_line_MHz": 1.38}, "O3": {"Vzz_1e21_V_per_m2": 7.78, "asymmetry": 0.22, "Vzz_axis": "towards a neighbouring P", "isotope": "17O", "quadrupole_coupling_size_MHz": 4.82, "highest_NQR_line_MHz": 1.43}, "O4": {"Vzz_1e21_V_per_m2": 3.53, "asymmetry": 0.28, "Vzz_axis": "towards a neighbouring Si", "isotope": "17O", "quadrupole_coupling_size_MHz": 2.18, "highest_NQR_line_MHz": 0.645}, "O5": {"Vzz_1e21_V_per_m2": 7.65, "asymmetry": 0.31, "Vzz_axis": "towards a neighbouring P", "isotope": "17O", "quadrupole_coupling_size_MHz": 4.74, "highest_NQR_line_MHz": 1.4}, "O6": {"Vzz_1e21_V_per_m2": 7.77, "asymmetry": 0.31, "Vzz_axis": "towards a neighbouring P", "isotope": "17O", "quadrupole_coupling_size_MHz": 4.81, "highest_NQR_line_MHz": 1.42}, "O7": {"Vzz_1e21_V_per_m2": 3.61, "asymmetry": 0.59, "Vzz_axis": "towards a neighbouring Si", "isotope": "17O", "quadrupole_coupling_size_MHz": 2.23, "highest_NQR_line_MHz": 0.632}, "O8": {"Vzz_1e21_V_per_m2": 3.47, "asymmetry": 0.59, "Vzz_axis": "towards a neighbouring Si", "isotope": "17O", "quadrupole_coupling_size_MHz": 2.15, "highest_NQR_line_MHz": 0.608}}}, "ground_state": {"method": "r²SCAN", "program": "dft", "energy_above_hull_meV_per_atom": 3, "magnetic_order": "none"}, "notes_on_the_results": {"notes": ["By Löwdin's projections, O1's p orbital along the axis of Vzz holds 1.50 electrons, and the two across it 1.78 each on average; O3's p orbital along the axis of Vzz holds 1.55 electrons, and the two across it 1.76 each on average; O6's p orbital along the axis of Vzz holds 1.55 electrons, and the two across it 1.76 each on average. These counts move charge from anions to cations, so they compare only between sites with like neighbours, and to about 0.03 electron. In our tests such counts followed large changes of a gradient, but not always those of about 10%.", "Where the asymmetry is near 1, Vzz's sign and axis say little."]}, "run_times": {"this_property": ["r²SCAN single point with electric field gradients (28 atoms, 108 k-points): 16 s on 16 vCPUs (AMD EPYC).", "r²SCAN single point (28 atoms, 108 k-points): 28 s on 16 vCPUs (Intel Xeon).", "Together these used 12 vCPU-minutes."]}}